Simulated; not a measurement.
{"formula": "Pb2O3", "space_group": "R-3c", "property": "band gap", "method": {"name": "HSE06, without phonons or spin–orbit coupling, but for the values that name the coupling", "program": "dft", "known_error": "In our tests on 150 semiconductors to which it gave 1 to 4 eV, HSE06 missed the measured gap by 0.3 eV on average, and was up to about 1 eV too narrow in ionic ones."}, "notes": ["HSE06's band edges were sought on its k-mesh, at points where the ground state's bands lie at or near their edges, and where its own levels pointed to a narrower gap. So a place that symmetry doesn't fix is usually taken from those bands, and is only rough.", "The change that spin–orbit coupling makes to the gap is from HSE06 made self-consistent with it.", "Coordinates of k are in the reciprocal axes of the conventional cell."], "caution": "The crystal's structure or ground state is in some doubt; see the notes after the results.", "values": {"band_gap_eV": 1.33, "gap_type": "indirect", "valence_top_at": "near k = (0, 0.26, 1.41)", "conduction_bottom_at": "Γ", "least_direct_gap_eV": 1.96, "least_direct_gap_at": "near k = (0.11, 0.11, 0)", "band_gap_with_spin_orbit_eV": 1.33, "least_direct_gap_with_spin_orbit_eV": 1.95}, "structure": {"cell": {"a": 6.012, "c": 14.412}, "sites": [["Pb", "6a", 0, 0, 0.25], ["Pb", "6b", 0, 0, 0], ["O", "18e", 0.4133, 0, 0.25]], "relaxed_in": "r²SCAN", "starting_structure": "a calculated one from the Open Quantum Materials Database"}, "ground_state": {"method": "r²SCAN", "program": "dft", "energy_above_hull_meV_per_atom": 77, "band_gap_eV": 0.83, "band_gap_with_spin_orbit_eV": 0.83, "magnetic_order": "none"}, "notes_on_the_results": {"notes": ["The remaining notes are on the crystal's structure and ground state.", "Another structure of this formula, one from the Materials Project in space group P2_1/c, lies 69 meV per atom below the crystal."]}, "run_times": {"this_property": ["HSE06 single point with band energies, 2 runs (10 atoms): 17 s (3×3×3 k-mesh, bands at 2 k-points) and 18 s (98 k-points, bands at 5 k-points) on 16 vCPUs.", "HSE06+SOC single point with band energies (10 atoms, 3×3×3 k-mesh, bands at 2 k-points): 51 s on 16 vCPUs (AMD EPYC).", "Together these used 23 vCPU-minutes."]}}